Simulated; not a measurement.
{"formula": "Y5SiTe4", "space_group": "I4/m", "property": "Bader charges", "method": {"name": "r²SCAN+rVV10, with Bader's analysis of the density", "program": "our DFT code", "known_error": "In our tests on over 100 crystals, our DFT code's and VASP's mean charges of an element differed by 0.01 e in the median, and by about 0.3 e at most, in perchlorates, where our DFT code's match a calculation with all the electrons."}, "notes": ["A Bader charge is not an oxidation state: in a salt it's usually smaller, and in an alloy it also counts how the atoms share the space.", "Our own script averages the atoms' charges, and gives any maximum of the density on a bond between two like atoms of a non-metal or metalloid to those atoms.", "Electrons between the atoms, as in an electride, count as an atom's unless the density has a maximum there.", "The values leave out spin–orbit coupling."], "values": {"mean_charges_e": {"Y": 1.66, "Si": -2.3, "Te": -1.5}, "mean_basin_volumes_Å3": {"Y": 17.0, "Si": 36.6, "Te": 40.2}}, "structure": {"cell": {"a": 9.648, "c": 6.073}, "sites": [["Y", "2a", 0, 0, 0], ["Y", "8h", 0.2269, 0.4048, 0], ["Si", "2b", 0, 0, 0.5], ["Te", "8h", 0.0921, 0.6941, 0]], "relaxed_in": "r²SCAN+rVV10", "starting_structure": "a calculated one from the Alexandria database"}, "ground_state": {"method": "r²SCAN+rVV10", "program": "our DFT code", "energy_above_hull_meV_per_atom": 17, "magnetic_order": "none"}, "run_times": {"this_property": ["Our DFT code, r²SCAN+rVV10 single point with Bader charges (10 atoms, 320 k-points): 13 s on 16 vCPUs (AMD EPYC)."]}}